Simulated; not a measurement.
{"property": "capture of carriers at a defect's level", "host": "crystalline InGaZnO₄, with Ga and Zn ordered in rows", "formula": "InGaZnO4", "space_group": "P2/m", "defect": "Al on a site of Ga next to N on a site of O", "symbol": "Al_Ga–N_O", "level": "(+3/+2)", "lies_on": "site 1 of O's 4 kinds (2 Ga and 2 Zn at a mean 1.99 Å in the crystal)", "series": ["Capture at the levels of Al_Ga–N_O in crystalline InGaZnO₄, with Ga and Zn ordered in rows", "Capture at the (+3/+2) level of Al_Ga in crystalline InGaZnO₄, with Ga and Zn ordered in rows, alone and with a neighbouring defect", "Capture at the (+3/+2) level of N_O in crystalline InGaZnO₄, with Ga and Zn ordered in rows, alone and with a neighbouring defect"], "method": "Every value is calculated by DFT, and not measured, in our plane-wave PAW DFT code. Each is under its method's name: the screened hybrid HSE06; DD-r²SCAN, which is r²SCAN with a share of 1/ε∞ = 0.247 of unscreened exact exchange; the middle-range hybrid HISS; or plain r²SCAN, whose gap is too narrow. The cell has 168 sites, on r²SCAN's lattice, with one mean-value k-point and smooth cutoffs centred on 510 eV (HSE06 and HISS) and 540 eV (DD-r²SCAN and r²SCAN). Each charge's start came from a search of many sites, shapes and spins in r²SCAN and HSE06, on an earlier build. HSE06 relaxed those starts. To find two states that a downhill path joins, one charge's structure is then given the other charge and relaxed. Each method relaxed both states at those spins, and followed each along the line through the minima, with closed shells kept unpolarised. Lower electronic states were searched for at both minima's structures, and not at the other points. The points take a looser SCF tolerance than the default, which moved a test's energy by under 0.2 meV. Where the carrier leaves its orbital on the defect, the difference of the two curves is extended as a straight line. Levels have Kumagai and Oba's correction (Phys. Rev. B 89, 195205), and count from that method's own band edges. The ions beyond the cell are added, as a second vibration that a point charge displaces, to the relaxation energies, Huang–Rhys factors, light, barriers and cross-sections. Cross-sections follow Alkauskas, Yan and Van de Walle (Phys. Rev. B 90, 075202), on each method's anharmonic curves. All take HSE06's electron–phonon coupling with the bands within 26 meV of the edge, uncorrected for the cell's charge, and a point charge's Sommerfeld factor at HSE06's harmonic mean mass. That analysis is by our own code. There is no spin–orbit coupling, dispersion term, vibrational entropy or narrowing of the gap by vibrations.", "lab_check": {"result": "This kind missed most of the marks that were set before it was compared with measurements. Only its levels passed. The figures are HSE06's, mostly for Si, Ge and GaN, and no gate oxide or silicon nitride was checked.", "levels": "Passed in HSE06 and DD-r²SCAN, and missed in the other two. 55 of 57 were found, and missed by 0.13 eV on average (10% of the gap), and by up to 0.67. DD-r²SCAN's missed by 0.13, HISS's by 0.18 and r²SCAN's by 0.28. Differences within a host missed by 0.14 eV, which is 90% of their mean size, though those over 0.2 eV had the right sign in 93% of pairs. The only three in oxides (Ga₂O₃ and ZnO) were all about 0.4 eV too shallow (34 to 71% of their depth). HSE06's gaps of GaN and AlN are 8% too narrow, and the other hybrids' 5 to 16% too wide. Oxides' gaps may be further off.", "relaxation_energies": "Missed. 20 were too large by 0.17 eV on average (53% of the measured mean), as an offset and not a factor, and the other hybrids' were larger still. In GaN about 0.07 eV of that comes from how the measured ones are defined. Changes within a host were good to 28%, and those over 0.1 eV had the right sign in 96% of pairs. Ten phonon energies were 37% too low, largely as they leave out the ions beyond the cell.", "light": "Missed. All 16 energies were too low, by 0.45 eV on average (17%; DD-r²SCAN's missed by 12% and HISS's by 11%) and by up to 1.3 in ZnO, though changes over 0.2 eV within a host all had the right sign. Ten widths in GaN were within 11% on average, but their order was unreliable.", "cross_sections": "Missed badly. 30 of 44 got a value. The 16 that release under three times their relaxation energy were off by a median factor of 10, and by up to 10⁵. The other 14 were off by a median factor of about 6,000, and by up to 10¹⁰ or more, nearly all too low, as were all 7 at attractive centres.", "barriers": "Missed. The cross-sections' own had a value for only 11, which missed by 0.02 eV on average, or as much as their size. Of the 16 classical barriers on the curves, 8 were under 0.1 eV, and the rest were 0.12 to 2.3 eV. So a high barrier or a small cross-section here doesn't show that the real capture is slow."}, "known_error": "A random sample, of 69 levels of 25 defects, was repeated in HSE06 in a cell about twice as large, at one k-point. In gaps over 2 eV the levels moved by 0.3% of the gap on average, the relaxation energies by 1.5% of their mean and the barriers by 5% of theirs. In narrower gaps those were 1.3%, 7% and 27%, the last mostly in a few cases. Cross-sections typically moved under twofold, but at worst by over 10⁵ (in Ge). By the later, fuller set of those repeats, about one in nine distances between the minima, and one in seven Huang–Rhys factors, moved by 10% or more. Searching 26 crossings in all coordinates changed their barriers by about 20% of their mean, and lowered 5 by over 0.1 eV. In a small cell, VASP's HSE06 repeated 172 sums of the two relaxation energies to 0.3% of their mean in the wider gaps, and to 0.5% in the narrower. In one more it ended in another electronic state, and was 55% higher. A barrier that rests on an extended curve is rough. Searching 61 defects again, with three times the random moves, found a lower state at 7 of their 183 stable charges (4%).", "definitions": "Q is the mass-weighted distance along the straight line from the higher charge's minimum (x = 0) to the lower's (x = 1). A charge's relaxation energy is its energy at the other's structure above its own minimum. Its phonon energy is from the cell's curvature along Q about that minimum, and its Huang–Rhys factor counts the phonons in its relaxation. A barrier on the curves is the least classical energy at which the two states meet, with the carrier at its band's edge. Tunnelling or a crossing off the line can make a real activation energy far lower, and a repulsive centre's field adds to it. Marcus's is (released − λ)²/4λ, for the mean relaxation energy λ, where the two are within twofold. A capture is inverted if it releases more than the final charge's relaxation energy. Light's energies are vertical ones, between the level and that band's edge. They're given where they lie in the gap and both charges keep the carrier on the defect, and don't show that it glows. A width is at half height, for a Gaussian. It takes one vibration along the line for all those in the cell, and so is narrower than they would give wherever soft and stiff ones both take part. A cross-section is for direct capture by many phonons alone, into one final structure, and is the coefficient over √(3kT/m), with the density-of-states mass. It leaves out capture through excited or hydrogen-like states, other vibrations, Auger capture and light, so a real one can be far larger. The carrier is taken to be in its band, though many oxides trap holes by themselves. A host's atom between the sites, with an empty site beside it, has sometimes just swung aside by about 1 Å, with its bonds whole. A small v is a vacancy.", "notes_with_values_in_HSE06_unless_they_name_another_method": ["Some of these results are doubtful; see the notes after them."], "band_gap_eV": {"HSE06": 3.02, "DD-r²SCAN": 4.08, "HISS": 4.04, "r²SCAN": 1.79}, "level_above_valence_band_eV": {"HSE06": 0.69, "DD-r²SCAN": 1.34, "HISS": 1.27, "r²SCAN": -0.23}, "distance_between_the_minima_u½Å": {"HSE06": 5.22, "DD-r²SCAN": 5.31, "HISS": 5.19, "r²SCAN": 5.13}, "longest_move_of_an_atom_Å": {"HSE06": 0.42, "DD-r²SCAN": 0.42, "HISS": 0.4, "r²SCAN": 0.43}, "part_of_each_relaxation_energy_from_ions_beyond_the_cell_eV": 0.26, "states": [{"charge": 3, "net_spin_μB": 2, "structure_in_HSE06": "One Al lies 0.60 Å from a 5-fold site of Ga, with 3 O at 1.73 to 1.75 Å and 1 N at 1.97 Å. One N lies 0.88 Å from a 4-fold site of O, with 1 O at 1.23 Å and 1 Al at 1.97 Å. Those two atoms are 1.97 Å apart. Of the host's other atoms, these have drawn together: In–O from 3.38 to 2.44 Å. Of the host's other atoms, these have drawn apart: O–In from 2.21 to 3.06 Å.", "relaxation_is_a_rough_one_from_an_extended_curve_in": "r²SCAN", "relaxation_energy_eV": {"HSE06": 1.33, "DD-r²SCAN": 1.5, "HISS": 1.61, "r²SCAN": 1.0}, "phonon_energy_meV": {"HSE06": 22, "DD-r²SCAN": 23, "HISS": 23, "r²SCAN": 20}, "Huang_Rhys_factor": {"HSE06": 51.0, "DD-r²SCAN": 58.0, "HISS": 62.0, "r²SCAN": 40.0}}, {"charge": 2, "net_spin_μB": 1, "structure_in_HSE06": "One Al lies 0.44 Å from a 5-fold site of Ga, with 4 O at 1.76 to 2.04 Å and 1 N at 1.85 Å. One N lies 0.61 Å from a 4-fold site of O, with 1 O at 1.36 Å, 1 Al at 1.85 Å and 2 Zn at 2.12 Å. Those two atoms are 1.85 Å apart. Of the host's other atoms, these have drawn apart: O–In from 2.21 to 3.14 Å.", "relaxation_energy_eV": {"HSE06": 1.59, "DD-r²SCAN": 1.68, "HISS": 1.74, "r²SCAN": 1.38}, "phonon_energy_meV": {"HSE06": 23, "DD-r²SCAN": 23, "HISS": 24, "r²SCAN": 22}, "Huang_Rhys_factor": {"HSE06": 61.0, "DD-r²SCAN": 65.0, "HISS": 66.0, "r²SCAN": 56.0}}], "electron_capture": {"reaction": "Al_Ga–N_O(+3) + e⁻ → Al_Ga–N_O(+2)", "centre": "attractive", "energy_released_eV": {"HSE06": 2.33, "DD-r²SCAN": 2.75, "HISS": 2.77, "r²SCAN": 2.02}, "barrier_rests_on_an_extended_curve_in": "r²SCAN", "Marcus's_barrier_eV": {"HSE06": 0.13, "DD-r²SCAN": 0.21, "HISS": 0.18, "r²SCAN": 0.14}, "emitted_light_eV": {"HSE06": 0.74, "DD-r²SCAN": 1.07, "HISS": 1.03, "r²SCAN": 0.64}, "its_width_at_0_K_eV": {"HSE06": 0.48, "DD-r²SCAN": 0.49, "HISS": 0.5, "r²SCAN": 0.45}, "doubts_on_the_cross_section": "An attractive centre often captures much faster through its hydrogen-like states.", "direct_multiphonon_cross_section_at_300_K_cm²": {"HSE06": 5.1e-16, "DD-r²SCAN": 1.6e-17, "HISS": 4.4e-17, "r²SCAN": 9.5e-16}, "its_range_among_the_hybrids_in_decades": 1.5, "in_HSE06": {"coupling_eV_per_u½Å": 0.0048, "coupling_taken_at": "Al_Ga–N_O(+2)", "Sommerfeld_factor_at_300_K": 21.0, "coefficient_at_300_K_cm³_per_s": 1.2e-08, "cross_section_cm²": {"150 K": 3.2e-16, "450 K": 7.2e-16}, "its_activation_energy_near_300_K_eV": 0.02}}, "hole_capture": {"reaction": "Al_Ga–N_O(+2) + h⁺ → Al_Ga–N_O(+3)", "centre": "repulsive", "energy_released_eV": {"HSE06": 0.69, "DD-r²SCAN": 1.34, "HISS": 1.27, "r²SCAN": -0.23}, "barrier_on_the_curves_eV": {"DD-r²SCAN": 0.01, "HISS": 0.02}, "Marcus's_barrier_eV": {"HSE06": 0.1, "DD-r²SCAN": 0.01, "HISS": 0.02, "r²SCAN": 0.42}, "absorbed_light_that_frees_the_carrier_eV": {"HSE06": 2.28, "DD-r²SCAN": 3.01, "HISS": 3.02, "r²SCAN": 1.15}, "doubts_on_the_cross_section": "A point charge overstates the repulsion of so heavy or weakly screened a carrier.", "direct_multiphonon_cross_section_at_300_K_cm²": {"HSE06": 2.7e-24, "DD-r²SCAN": 1.5e-22, "HISS": 7e-23, "r²SCAN": "under 1e-24"}, "its_range_among_the_hybrids_in_decades": 1.7, "in_HSE06": {"coupling_eV_per_u½Å": 0.0012, "coupling_taken_at": "Al_Ga–N_O(+3)", "Sommerfeld_factor_at_300_K": 1.3e-06, "coefficient_at_300_K_cm³_per_s": 2.2e-17, "cross_section_cm²": {"150 K": "under 1e-24", "450 K": 4.9e-23}, "its_activation_energy_near_300_K_eV": 0.2}}, "agreement_between_methods": {"the_level_lies": {"in the gap's lower half": "HSE06, DD-r²SCAN and HISS", "outside the gap": "r²SCAN"}, "the_lower_barrier_on_the_curves_is": {"neither, within 0.05 eV or both too high": "HSE06", "the hole's": "DD-r²SCAN and HISS", "the electron's": "r²SCAN"}, "the_electron's_capture_is": {"inverted": "HSE06, DD-r²SCAN, HISS and r²SCAN"}, "the_hole's_capture_is": {"not inverted": "HSE06, DD-r²SCAN, HISS and r²SCAN"}, "range_of_λ_among_the_hybrids_as_percent_of_its_mean": 14}, "atoms_in_HSE06": {"orbital_that_takes_the_carrier": "By Löwdin's projections at x = 0.5 and one k-point, which can make like atoms differ, it has 45% on N1 (mostly p) and 31% on O1 (mostly p), and 1% on the half of the atoms that is furthest from the defect.", "bonds_and_near_distances_that_change_most_Å_from_+3_to_+2": ["In1–O7 2.437 → 3.166", "Ga1–O7 2.797 → 2.215", "O1–Al1 2.301 → 2.036", "Zn2–N1 2.368 → 2.121", "Zn1–N1 2.357 → 2.116", "In1–O1 2.430 → 2.236"], "columns": "atom | place at x = 0, in Å from the defect's middle | move to x = 1, in Å | moments at x = 0 and 1, in μB | Bader charges likewise", "nearest_atoms": ["Al1 | -0.74 -0.43 -0.48 | 0.13 0.08 0.11 | 0.08 0.02 | 2.55 2.56", "N1 | 0.74 0.43 0.48 | 0.15 0.08 -0.20 | 0.93 0.46 | -0.30 -0.75", "O1 | 0.20 0.12 1.54 | 0.03 0.02 -0.13 | 0.70 0.34 | -0.58 -0.80", "O2 | -2.08 0.61 -0.13 | 0.01 0.01 -0.03 | 0.01 0.00 | -1.50 -1.49", "O3 | -0.52 -2.10 -0.11 | 0.02 0.01 -0.04 | 0.01 0.00 | -1.50 -1.49", "O4 | -0.40 -0.23 -2.18 | -0.02 -0.01 0.01 | 0.01 0.00 | -1.48 -1.46", "Zn1 | 2.96 -0.33 0.24 | -0.09 0.09 -0.04 | 0.05 0.05 | 1.34 1.34", "Zn2 | 1.20 2.74 0.23 | 0.03 -0.14 -0.04 | 0.05 0.05 | 1.34 1.34", "O5 | 1.28 2.58 2.18 | -0.01 0.07 -0.01 | 0.03 0.01 | -1.29 -1.30", "O6 | 2.88 -0.19 2.19 | 0.07 -0.04 -0.01 | 0.03 0.01 | -1.29 -1.30", "In1 | 1.38 0.80 3.56 | -0.04 -0.03 -0.31 | 0.02 0.01 | 1.99 1.99", "O7 | 1.31 0.75 6.00 | -0.04 -0.03 0.42 | 0.00 0.00 | -1.34 -1.34", "Ga1 | 1.24 0.70 8.79 | 0.01 0.00 -0.16 | 0.00 0.00 | 1.97 1.99"]}, "curves_in_HSE06": {"columns": "x | Q in u½Å | the cell's energy in eV above its own minimum, of Al_Ga–N_O(+3) | of Al_Ga–N_O(+2). Brackets mark a point that the curve leaves out, as one charge's electrons are changing their state there or before it, and a dash one that wasn't obtained.", "points": ["-0.89 | -4.62 | 2.695 | –", "-0.72 | -3.76 | 1.480 | –", "-0.53 | -2.77 | 0.662 | (3.039)", "-0.33 | -1.70 | 0.209 | 2.343", "0.00 | 0.00 | 0.000 | 1.325", "0.25 | 1.31 | 0.088 | 0.768", "0.50 | 2.61 | 0.317 | 0.360", "0.75 | 3.92 | 0.654 | 0.096", "1.00 | 5.22 | 1.068 | 0.000", "1.31 | 6.82 | (1.405) | 0.183", "1.54 | 8.05 | – | 0.649", "1.76 | 9.18 | – | 1.462", "1.95 | 10.19 | – | 2.680"]}, "host_crystal": {"primitive_cell_Å": ["6.6346 0.0248 0.0275", "-1.6479 2.8543 0.0000", "1.6985 0.9806 8.6074"], "supercell_matrix": [[-2, -3, 1], [0, 3, -1], [-1, -3, -1]], "nearest_image_Å": 13.2, "means_over_directions_in_r²SCAN": {"optical_permittivity": 4.05, "static_permittivity": 11.9, "mean_longitudinal_optical_phonon_meV": 70}, "masses_of_one_band_and_valley_in_HSE06": {"electron": {"density_of_states": 0.25, "harmonic_mean": 0.25}, "hole": {"density_of_states": 2.1, "harmonic_mean": 1.7}}}, "notes_on_the_results": {"notes_with_values_in_HSE06_unless_they_name_another_method": ["Al_Ga–N_O(+3) is never the lowest charge (a negative U), by at least 0.40 eV: +4 and +2 are equal at 1.09 eV from the valence band's edge, though their lowest states and its own aren't all on one kind of site.", "In HSE06, DD-r²SCAN, HISS and r²SCAN the charge correction of Al_Ga–N_O(+3) is large or fits poorly, so the level is less sure.", "In r²SCAN the level lies outside the gap, so one of the two charges would give up its carrier to a band."]}, "run_times": ["HSE06 relaxation and search for lower electronic states in our DFT code, 3 runs (168 atoms): 28 to 35 s each on one H100.", "HSE06 in our DFT code: both charges' relaxations, the points of both curves, and the searches for lower electronic states (168 atoms): 247 s on one H100.", "HSE06 relaxation of the perfect supercell, and band edges in the primitive cell, in our DFT code (168 atoms): 20 s on one H200.", "HSE06 electron–phonon couplings with the band edges in our DFT code (168 atoms): 194 s on one H100.", "DD-r²SCAN in our DFT code: both charges' relaxations, the points of both curves, and the searches for lower electronic states (168 atoms): 309 s on one H100.", "DD-r²SCAN relaxation of the perfect supercell, and band edges in the primitive cell, in our DFT code (168 atoms): 27 s on one H200.", "HISS in our DFT code: both charges' relaxations, the points of both curves, and the searches for lower electronic states (168 atoms): 303 s on one H100.", "HISS relaxation of the perfect supercell, and band edges in the primitive cell, in our DFT code (168 atoms): 41 s on one H200.", "r²SCAN in our DFT code: both charges' relaxations, the points of both curves, and the searches for lower electronic states (168 atoms): 1,426 s on 32 vCPUs (AMD EPYC 9755).", "r²SCAN relaxation of the perfect supercell, and band edges in the primitive cell, in our DFT code (168 atoms): 18 s on 32 vCPUs (AMD EPYC)."]}